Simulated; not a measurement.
{"formula": "Cd2(CN2)F2", "space_group": "C2/m", "property": "effective masses", "method": {"name": "r²SCAN without spin–orbit coupling or phonons, as the bare bands' conductivity masses, averaged over each edge's carriers at 300 K", "program": "The DFT code and BoltzTraP2 26.3.1", "known_error": "In our tests against HSE06 with spin–orbit coupling, r²SCAN's mean masses were 8% off for the electrons of 12 semiconductors and 13% off for the holes of nine, which were mostly too light."}, "notes": ["A carrier's mass is the harmonic mean over directions.", "The distance to the next band is the least at one k-point, among the states within 0.1 eV of the edge.", "Coordinates of k are in the reciprocal axes of the conventional cell.", "The remaining notes are on the crystal's structure and ground state.", "The gap in r²SCAN is typically 20 to 30% too narrow, by our tests."], "values": {"electron_mass_mₑ": 0.66, "electron_masses_by_direction_mₑ": {"along b": 0.59, "at 14° from the normal to the bc plane": 0.61, "at 14° from c": 0.83}, "electron_density_of_states_mass_mₑ": 0.66, "effective_density_of_conduction_states_at_300_K_per_cm3": 1.4e+19, "conduction_bottom_at": "Γ", "distance_to_the_next_conduction_band_eV": 2.1, "hole_mass_mₑ": 1.5, "hole_masses_by_direction_mₑ": {"along b": 0.72, "at 5° from a": 1.8, "at 5° from the normal to the ab plane": 32}, "hole_density_of_states_mass_mₑ": 2.8, "effective_density_of_valence_states_at_300_K_per_cm3": 1.1e+20, "valence_top_at": "zone-boundary point k = (1, 0, 0.5)", "distance_to_the_next_valence_band_eV": 0.93}, "structure": {"cell": {"a": 9.659, "b": 3.542, "c": 5.94, "beta": 87.67}, "sites": [["Cd", "4i", 0.2824, 0, 0.7515], ["C", "2a", 0, 0, 0], ["N", "4i", 0.1187, 0, 0.0654], ["F", "4i", 0.3432, 0, 0.3874]], "relaxed_in": "r²SCAN", "starting_structure": "a calculated one from the Alexandria database"}, "ground_state": {"method": "r²SCAN", "program": "dft", "energy_above_hull_meV_per_atom": 36, "magnetic_order": "none"}, "run_times": {"this_property": ["r²SCAN single point with band energies, 3 runs (7 atoms, 96 k-points): from 11 s (bands at 148 k-points) to 24 s (bands at 297 k-points) on 4 vCPUs (Intel Xeon), summing to 48 s.", "r²SCAN single point with band energies, 2 runs (7 atoms, 96 k-points, bands at 320 k-points): 5 to 11 s each on 16 vCPUs (Intel Xeon).", "BoltzTraP2, band interpolation and Boltzmann transport (7 atoms, 2 bands, 665 irreducible k-points): 10 s on 4 vCPUs (AMD EPYC).", "Together these used 8.1 vCPU-minutes."]}}